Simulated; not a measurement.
{"formula": "C10H12Br7Mo3S8", "space_group": "P-1", "property": "Bader charges", "method": {"name": "r²SCAN+rVV10, with Bader's analysis of the density", "program": "our DFT code", "known_error": "In our tests on over 100 crystals, our DFT code's and VASP's mean charges of an element differed by 0.01 e in the median, and by about 0.3 e at most, in perchlorates, where our DFT code's match a calculation with all the electrons."}, "notes": ["Sites are numbered by element in the order of the structure's list, and are given only where an element's atoms differ by 0.05 e or more.", "A Bader charge is not an oxidation state: in a salt it's usually smaller, and in an alloy it also counts how the atoms share the space.", "Our own script averages the atoms' charges, and gives any maximum of the density on a bond between two like atoms of a non-metal or metalloid to those atoms."], "caution": "The crystal's structure or ground state is in some doubt; see the notes after the results.", "values": {"mean_charges_e": {"Mo": 0.95, "C": -0.25, "H": 0.08, "S": 0.3, "Br": -0.52}, "charges_of_unlike_sites_e": {"C1": -0.14, "C2": -0.15, "C3": -0.14, "C4": -0.36, "C5": -0.27, "C6": -0.34, "C7": -0.33, "C8": -0.29, "C9": -0.35, "C10": -0.15, "S1": 0.25, "S2": 0.4, "S3": 0.19, "S4": 0.4, "S5": 0.2, "S6": 0.4, "S7": 0.24, "S8": 0.36, "Br1": -0.62, "Br2": -0.45, "Br3": -0.45, "Br4": -0.62, "Br5": -0.47, "Br6": -0.44, "Br7": -0.61}, "mean_basin_volumes_Å3": {"Mo": 13.7, "C": 10.4, "H": 6.8, "S": 23.8, "Br": 35.4}}, "structure": {"cell": {"a": 9.615, "b": 12.324, "c": 12.798, "alpha": 65.63, "beta": 82.29, "gamma": 79.74}, "sites": [["Mo", "2i", 0.0215, 0.4749, 0.1503], ["Mo", "2i", 0.0836, 0.6394, 0.9476], ["Mo", "2i", 0.1764, 0.411, 0.9953], ["C", "2i", 0.0741, 0.1686, 0.6739], ["C", "2i", 0.163, 0.909, 0.5522], ["C", "2i", 0.2859, 0.9755, 0.0562], ["C", "2i", 0.2853, 0.8337, 0.3824], ["C", "2i", 0.3167, 0.2681, 0.5872], ["C", "2i", 0.3342, 0.612, 0.4141], ["C", "2i", 0.3467, 0.4879, 0.4626], ["C", "2i", 0.3513, 0.8331, 0.2805], ["C", "2i", 0.3812, 0.2686, 0.4852], ["C", "2i", 0.4676, 0.1976, 0.3056], ["H", "2i", 0.0305, 0.0881, 0.735], ["H", "2i", 0.0223, 0.2478, 0.6887], ["H", "2i", 0.0621, 0.1817, 0.5858], ["H", "2i", 0.0769, 0.8556, 0.5698], ["H", "2i", 0.1239, 0.9886, 0.5701], ["H", "2i", 0.1736, 0.9859, 0.0831], ["H", "2i", 0.2492, 0.8578, 0.6074], ["H", "2i", 0.3153, 0.8979, 0.0337], ["H", "2i", 0.3111, 0.0561, 0.9823], ["H", "2i", 0.3822, 0.2619, 0.2573], ["H", "2i", 0.4341, 0.7631, 0.7158], ["H", "2i", 0.5154, 0.8804, 0.7166], ["S", "2i", 0.2252, 0.9653, 0.4023], ["S", "2i", 0.2594, 0.6966, 0.4914], ["S", "2i", 0.2616, 0.1408, 0.6993], ["S", "2i", 0.2851, 0.4051, 0.6004], ["S", "2i", 0.3932, 0.9646, 0.1674], ["S", "2i", 0.3993, 0.6918, 0.2763], ["S", "2i", 0.4185, 0.14, 0.4582], ["S", "2i", 0.4237, 0.4054, 0.3832], ["Br", "2i", 0.0514, 0.4364, 0.3624], ["Br", "2i", 0.071, 0.2973, 0.8963], ["Br", "2i", 0.1128, 0.2475, 0.1975], ["Br", "2i", 0.1934, 0.8385, 0.8695], ["Br", "2i", 0.241, 0.5744, 0.7939], ["Br", "2i", 0.2814, 0.5273, 0.0916], ["Br", "2i", 0.421, 0.2829, 0.9916]], "relaxed_in": "r²SCAN+rVV10", "starting_structure": "a measured one from the Crystallography Open Database"}, "ground_state": {"method": "r²SCAN+rVV10", "program": "our DFT code", "energy_above_hull_meV_per_atom": 199, "magnetic_order": "none"}, "notes_on_the_results": {"notes": ["The remaining notes are on the crystal's structure and ground state.", "In our tests on crystals of molecules, so narrow a gap in r²SCAN+rVV10 was typically 25 to 40% narrower than HSE06's."]}, "run_times": {"this_property": ["Our DFT code, r²SCAN+rVV10 single point with Bader charges (80 atoms, 36 k-points): 2.2 min on 16 vCPUs (Intel Xeon)."]}}